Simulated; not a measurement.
{"formula": "Rb3(SeO4)F", "space_group": "P-43m", "property": "refractive index and optical absorption", "method": {"name": "r²SCAN by independent particles, moved to HSE06's gap, without excitons, local fields, phonons or spin–orbit coupling", "program": "dft", "known_error": "In our tests on 54 crystals with direct gaps over 1.2 eV, it missed the refractive index measured below the gap by 3% on average, while Abbe numbers were about a quarter too high, and absorption near the edge was often only half the measured."}, "notes": ["The onsets share the error of HSE06's gap. In our tests on 19 crystals other than halides to which it gave over 6 eV, HSE06 missed the measured gap, mostly an edge of absorption, by 0.65 eV on average, and was usually too narrow.", "The remaining notes are on the crystal's structure and ground state.", "The gap in r²SCAN is typically 20 to 30% too narrow, by our tests."], "values": {"refractive_index_at_long_wavelengths": 1.53, "electronic_permittivity": 2.33, "refractive_index_at_589_nm": 1.54, "abbe_number": 63, "onset_of_direct_absorption_at_1_per_μm_eV": 6.54, "onset_above_band_gap_eV": 0.52, "onset_of_direct_absorption_at_10_per_μm_eV": 7.33, "direct_absorption_at_589_nm_per_μm": 0, "efficiency_of_an_ideal_solar_cell_0.5_μm_thick_by_direct_absorption_percent": 0.0}, "structure": {"cell": {"a": 5.76}, "sites": [["Rb", "3c", 0, 0.5, 0.5], ["Se", "1a", 0, 0, 0], ["O", "4e", 0.1653, 0.1653, 0.1653], ["F", "1b", 0.5, 0.5, 0.5]], "relaxed_in": "r²SCAN", "starting_structure": "a calculated one, made by putting other elements into a structure from the Materials Project or the Crystallography Open Database and relaxing it with the learned potential PET-OMat"}, "ground_state": {"method": "r²SCAN", "program": "dft", "energy_above_hull_meV_per_atom": 22, "magnetic_order": "none"}, "notes_on_the_results": {"notes": ["Every transition is moved up by 1.20 eV, which makes the least direct gap 6.02 eV, as in HSE06. That is also its band gap.", "The transition across r²SCAN's least direct gap, at Γ, is forbidden or nearly so: its Kane energy 2|p|²/m is under 0.01 eV. The first transition at that point whose mean Kane energy is 1 eV or more lies 1.12 eV higher.", "Direct absorption that is under 1 per μm, but can still matter in a thick piece, begins at the least direct gap of 6.02 eV.", "Up to 13 eV, the mean ε₂, smoothed by 0.1 eV, has peaks of 2.7 at 8.5 eV, 1.8 at 9.3 eV, 2.7 at 11.1 eV and 2.5 at 11.9 eV."]}, "run_times": {"this_property": ["HSE06 single point (9 atoms, 32 k-points): 10 s on 16 vCPUs (Intel Xeon).", "r²SCAN single point with independent-particle optics (9 atoms, 5×5×5 k-mesh, 74 bands, k·p interpolation between the k-points): 19 s on 4 vCPUs (Intel Xeon).", "r²SCAN single point with independent-particle optics (9 atoms, 5×5×5 k-mesh, 1 k-point for the optics, 22 empty bands): 9 s on 4 vCPUs (Intel Xeon).", "Together these used 4.5 vCPU-minutes."]}}